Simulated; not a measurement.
{"formula": "Li4Cu3Mn(PO4)4", "space_group": "Pm", "property": "orbital make-up of the electronic states", "method": {"name": "r²SCAN+U (U = 3 eV on Cu and 1.7 eV on Mn), with Löwdin's projections of the states", "program": "our DFT code", "known_error": "In our tests on eleven compounds of Cr to Ni, VASP's U, which acts on other orbitals than our DFT code's, gave the d states 1 to 9 points more of the valence edge, in one made the lowest empty state another band's, and moved the d states' centre up by up to 0.4 eV and the anion's p down by up to 0.6 in the five where those were compared, while another choice of orbitals often changes a share by 10 to 60% of itself."}, "notes": ["Our DFT code projects the states on free atoms' orbitals, made orthogonal by Löwdin's method, and our own script averages over energy, so counts and shares are approximate.", "A shell's centre is the mean energy of the middle 80% of its filled states, over all its element's atoms, and its marks are the means around their 10% and 90% points. Its count includes its share of the bonds, so a formally empty shell has one too.", "What a shell has below the lowest energy that is counted, as in the 2s bands of N, O and F, is left out, so its count can be short.", "Energies are from the valence-band top, and states are counted down to −12 eV. A shell may have gaps between its marks, so its centre is a mean and needn't be a level. Weight in a distant band can pull a mark far out, and the centre too.", "The U lowers the filled states of the shell that it acts on and raises the empty ones, so these figures depend on its size.", "The shares of the highest filled and the lowest empty state are means over any states that are degenerate with them. Those within 0.3 eV can differ, since a flatter band nearby can outweigh that state.", "The rest of the states lies in shells that aren't named, such as most elements' outer s, or in no orbital, as between the atoms. Most metals' empty p shells aren't projected on, so their neighbours' counts and shares take in part of that weight.", "The remaining notes are on the crystal's structure and ground state.", "In our tests on ten oxides and oxychlorides of divalent Cu, the gap in r²SCAN with a U missed measured ones by 0.4 eV on average, and was from 1.0 too narrow to 0.4 too wide.", "r²SCAN+U can choose the wrong magnetic order, or give one to a crystal that really has none.", "Where Cu is beyond divalent, the gap and the moments can be false: r²SCAN with a U gave both to LaCuO₃, whose films are paramagnetic metals (Wang et al., arXiv:2504.07369, 2025)."], "caution": "The crystal's structure or ground state is in some doubt; see the notes after the results.", "values": {"filled_shells": {"Cu 3d": {"electrons_per_atom": 9.2, "centre_eV": -4.36, "lower_mark_eV": -6.6, "upper_mark_eV": -2.3}, "Mn 3d": {"electrons_per_atom": 5.2, "centre_eV": -2.15, "lower_mark_eV": -5.1, "upper_mark_eV": -0.2}, "P 3p": {"electrons_per_atom": 1.1, "centre_eV": -6.56, "lower_mark_eV": -7.6, "upper_mark_eV": -3.9}, "O 2p": {"electrons_per_atom": 5.1, "centre_eV": -4.32, "lower_mark_eV": -7.7, "upper_mark_eV": -1.8}}, "shares_within_0.3_eV_of_the_valence_band_top_percent": {"Mn 3d": 54, "O 2p": 39, "Cu 3d": 2, "P 3p": 1, "the rest": 4}, "shares_within_0.3_eV_of_the_conduction_band_bottom_percent": {"Cu 3d": 76, "O 2p": 15, "P 3p": 2, "Mn 3d": 1, "the rest": 6}, "shares_of_the_highest_filled_state_percent": {"Mn 3d": 54, "O 2p": 40, "P 3p": 1, "Cu 3d": 1, "the rest": 4}, "shares_of_the_lowest_empty_state_percent": {"Cu 3d": 80, "O 2p": 11, "P 3p": 3, "the rest": 7}, "other_spins_edge_below_the_valence_band_top_eV": 1.1, "other_spins_edge_above_the_conduction_band_bottom_eV": 3.44, "top_and_bottom_have_opposite_spins": false}, "structure": {"cell": {"a": 4.706, "b": 6.105, "c": 9.929, "beta": 91.06}, "sites": [["Li", "2c", 0, 0.2527, 0], ["Li", "2c", 0.4902, 0.2538, 0.5149], ["Cu", "1a", 0.5515, 0, 0.2229], ["Cu", "1a", 0.9407, 0, 0.7242], ["Cu", "1b", 0.4428, 0.5, 0.7948], ["Mn", "1b", 0.0291, 0.5, 0.2904], ["P", "1a", 0.081, 0, 0.4149], ["P", "1a", 0.4209, 0, 0.9132], ["P", "1b", 0.5774, 0.5, 0.0965], ["P", "1b", 0.9063, 0.5, 0.6112], ["O", "1a", 0.1794, 0, 0.565], ["O", "1a", 0.3174, 0, 0.0612], ["O", "1a", 0.7474, 0, 0.905], ["O", "1a", 0.7547, 0, 0.4008], ["O", "1b", 0.2339, 0.5, 0.6173], ["O", "1b", 0.2542, 0.5, 0.0974], ["O", "1b", 0.6954, 0.5, 0.9516], ["O", "1b", 0.7854, 0.5, 0.4658], ["O", "2c", 0.2201, 0.2025, 0.3504], ["O", "2c", 0.2817, 0.2021, 0.8461], ["O", "2c", 0.7155, 0.2997, 0.1687], ["O", "2c", 0.776, 0.2968, 0.6793]], "relaxed_in": "r²SCAN+U (U = 3 eV on Cu and 1.7 eV on Mn)", "starting_structure": "a calculated one from the Materials Project"}, "ground_state": {"method": "r²SCAN+U", "program": "our DFT code", "energy_above_hull_meV_per_atom": 12, "magnetic_order": "ferrimagnetic", "kind_of_order_is_decided_in_this_method": false}, "notes_on_the_results": {"notes": ["The remaining notes are on the crystal's structure and ground state.", "The magnetic order is undecided, since the lowest states are too close to rank with confidence.", "In rougher runs, whose k-points may differ, another magnetic order lies only 1.9 meV per Cu or Mn atom above the one that is given, and has a gap in r²SCAN+U that is about 0.3 eV wider.", "The electrons with a U may settle in several states, and this is the lowest that a search found in this cell."]}, "run_times": {"this_property": ["Our DFT code, r²SCAN+U single point with density of states (28 atoms, 90 k-points, 648-point k-mesh for the density of states, spin-polarised): 6.3 min on 16 vCPUs (Intel Xeon)."]}}